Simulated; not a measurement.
{"formula": "Ba4Cu3O6Se", "space_group": "Im-3m", "property": "plasma frequency and Fermi velocity", "method": {"name": "r²SCAN", "program": "The DFT code and BoltzTraP2 26.3.1", "known_error": "In our tests on 28 metals, its plasma frequencies missed the measured ones by 13% in the median and were mostly too high, most of all in the magnets Fe and FeSn, at 1.7 and 2.6 times the measured."}, "notes": ["BoltzTraP2 interpolated the bands from 47 irreducible k-points. The sums over the Fermi surface are at 300 K, without spin–orbit coupling. The plasma frequency is Drude's, unscreened. All electrons are taken to have one mean free path λ, which isn't calculated. Correlations that make electrons heavier are left out.", "The remaining notes are on the crystal's structure and ground state.", "r²SCAN binds monovalent Cu in oxides too weakly against divalent Cu and the metal, by about 0.1 eV for each Cu atom in our test against measurement. So it makes Cu₂O unstable against CuO and Cu, though the real one is stable."], "values": {"plasma_frequency_eV": 2.29, "rms_fermi_velocity_1e5_m_per_s": 4.77, "resistivity_times_mean_free_path_1e-16_ohm_m2": 45.5}, "structure": {"cell": {"a": 7.844}, "sites": [["Ba", "8c", 0.25, 0.25, 0.25], ["Cu", "6b", 0, 0.5, 0.5], ["O", "12d", 0.25, 0, 0.5], ["Se", "2a", 0, 0, 0]], "relaxed_in": "r²SCAN", "starting_structure": "a calculated one from the Materials Project"}, "ground_state": {"method": "r²SCAN", "program": "dft", "energy_above_hull_meV_per_atom": 9, "magnetic_order": "none"}, "notes_on_the_results": {"notes": ["On their own k-mesh, these sums have 0.15 states per eV and atom at the Fermi level."]}, "run_times": {"this_property": ["r²SCAN single point with band energies, 2 runs (14 atoms, 6×6×6 k-mesh): 22 s (bands at 20 k-points) and 28 s (bands at 47 k-points) on 4 vCPUs (Intel Xeon).", "r²SCAN single point with band energies (14 atoms, 6×6×6 k-mesh, bands at 320 k-points): 21 s on 16 vCPUs (AMD EPYC).", "BoltzTraP2, band interpolation and Boltzmann transport, 2 runs (14 atoms, 3 bands): 2 s (47 irreducible k-points) and 3 s (20 irreducible k-points) on 4 vCPUs.", "Together these used 9.3 vCPU-minutes."]}}